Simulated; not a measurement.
{"material": "amorphous SiO₂/largely crystalline HfO₂ with an oxide layer of 50% W and 50% Zr", "family": "dipole layers between amorphous silica and largely crystalline hafnia", "design": {"dopant": "W", "codopant": "Zr", "share": 50}, "added_cations_1e14_per_cm2": {"W": 3.63, "Zr": 3.63}, "method": "Learned potentials made this structure. NEP89 quenched the two films, and PET-MAD relaxed them, and then, with every mass set to 25 u, melted the middle of the stack at 5000 K, held it at 3200 K for 4.5 ps, cooled it to 1400 K in 9 ps and then to 100 K, and relaxed it. r²SCAN at 500 eV (PAW, Γ point, dipole correction) then relaxed it for up to 12 steps, towards 0.12 eV/Å. Atoms tagged 0 stayed where the potentials put them, and those tagged 2 moved as one body. The undoped stacks' and crystalline oxides' values were calculated beforehand in the DFT code, with the same PAW files. A threshold shift is the vacuum step of a blank, which is the same stack with a layer of HfO₂, less this stack's.", "check_against_measurements": "This method missed its check: for six elements, differences between mean shifts were 0.32 V off, where 0.25 was allowed and predicting no change gives 0.44. That supports a large change's direction, and not its size. The other quantities are unchecked. No measured shift was compared for W. No measured shift was compared for Zr.", "limits": "There is no silicon channel, gate metal or fixed charge, and the layer was put at the interface by hand. The potentials have no explicit long-range electrostatics. PET-MAD's energies favour large dipoles more than r²SCAN's do, so it probably exaggerates differences between layers. The slab's free faces can set its gap. The melt's height is fixed by an assumed volume for each oxide, which the added thickness mostly repeats.", "note": "This is one small glass. Its step scatters from glass to glass by 0.6 to 1.2 V, depending on the layer, so only the mean of many is a prediction. A state's shares are as the DFT code divides it among the atoms, and another division would give other shares.", "zero_of_the_shifts": "The blank only adds HfO₂ to HfO₂, which should shift nothing, yet its vacuum step lies 0.26 ± 0.05 V from that of the stack with no layer, for an unknown cause. So the zero of these shifts is unsure by about that much, and those from the blank were mostly more negative than the measured ones. This layer's mean shift is negative from the blank and positive from the stack with no layer, so the calculation doesn't show which way it moves a threshold.", "threshold_shift_of_all_cells_V": {"mean": -0.053, "standard_error": 0.065, "cells": 128, "mean_from_the_stack_with_no_layer": 0.211}, "r2SCAN": {"vacuum_step_hafnia_less_silica_eV": -1.349, "slab_gap_eV": 2.766, "highest_filled_state_shares": {"O": 0.95, "Si": 0.0, "Hf": 0.05, "W": 0.0, "Zr": 0.0}, "lowest_empty_state_shares": {"O": 0.35, "Si": 0.0, "Hf": 0.05, "W": 0.58, "Zr": 0.02}, "threshold_shift_V": 0.398, "largest_force_left_eV_per_angstrom": 0.102, "dopants": {"W": {"effective_coordination_number": 4.64, "oxygen_bond_angstrom": 1.841, "share_of_its_oxygens_on_Si": 0.11, "share_of_its_oxygens_on_Hf": 0.47}, "Zr": {"effective_coordination_number": 4.88, "oxygen_bond_angstrom": 2.046, "share_of_its_oxygens_on_Si": 0.28, "share_of_its_oxygens_on_Hf": 0.33}}, "Si_O_Si_bridges": 44, "oxygens_on_one_Si": 8, "O_O_bonds": 0}, "structure_from_the_learned_potentials": {"cell_angstrom": [10.5, 10.5, 30.0], "elements": "O O O O Si O O Si O O O Si O O Si O O Si O O O O O O O O O O Si O Si O Si O O Si O Si O O O O Si O Si O O Si O O Si Si Si O O Si O O O O O Si Si O Si Si O Si Si Si O O O O O O O O O O Hf Hf Hf Hf Hf O Hf O O Hf Hf O O O O O O O O Hf O O O Hf Hf O Hf O O Hf Hf O Hf O O Hf O O O O O O Hf O O Hf Hf Hf O O Hf Hf Hf O Hf O O O O O O O O O O W O O Zr O O O O O W O O Zr O O Zr W Zr O O O O O O W O O", "tags": "0100001010110000100011001011011001110111011010101010100011111110001101102121212122212111221212222211221212211112222121111221121121112222111112211111111111111111111111111111", "positions_angstrom": [[1.927, 1.31, 7.692], [6.74, 6.588, 12.428], [3.949, 4.829, 5.921], [0.362, 1.265, 5.572], [1.901, 1.433, 6.06], [4.692, 8.739, 5.437], [5.135, 3.156, 15.778], [2.369, 4.428, 6.051], [1.215, 1.562, 12.347], [0.579, 6.617, 7.495], [0.679, 6.525, 11.864], [4.37, 3.565, 14.369], [9.398, 4.539, 7.272], [5.057, 4.369, 8.122], [8.849, 8.543, 6.117], [2.846, 0.21, 5.545], [0.73, 9.528, 12.084], [0.757, 1.27, 8.809], [10.086, 7.746, 5.396], [2.122, 8.178, 5.916], [9.235, 0.722, 12.075], [8.774, 5.418, 11.356], [7.41, 8.107, 5.484], [7.438, 3.297, 8.498], [5.357, 2.833, 10.282], [5.612, 6.641, 6.731], [4.766, 7.87, 9.522], [2.393, 8.317, 10.478], [5.364, 5.053, 6.691], [0.402, 3.962, 11.868], [4.379, 2.638, 11.566], [6.166, 9.104, 7.555], [8.04, 3.655, 7.02], [2.92, 3.287, 11.299], [0.16, 5.193, 9.586], [8.812, 8.377, 9.313], [9.86, 1.13, 8.004], [0.176, 0.402, 12.776], [4.143, 1.047, 11.764], [0.843, 2.487, 9.838], [2.357, 2.89, 5.498], [8.318, 9.796, 9.974], [7.378, 6.15, 10.987], [6.804, 4.389, 6.21], [1.375, 2.797, 11.343], [1.598, 4.3, 7.507], [4.628, 8.984, 11.891], [5.981, 8.136, 6.248], [6.66, 0.268, 11.813], [1.528, 5.65, 5.296], [5.18, 10.422, 11.306], [9.491, 1.085, 6.417], [6.093, 3.87, 9.277], [8.904, 10.156, 5.965], [3.611, 9.394, 7.743], [0.962, 7.053, 5.978], [5.051, 3.145, 12.957], [10.307, 8.156, 9.919], [7.768, 7.294, 9.907], [1.038, 10.426, 9.652], [6.434, 5.124, 10.216], [8.133, 10.138, 11.575], [3.878, 7.857, 10.881], [8.875, 8.168, 7.691], [4.966, 9.235, 8.634], [0.256, 5.11, 8.01], [3.969, 6.558, 11.794], [10.348, 5.277, 11.145], [3.306, 9.262, 6.144], [0.984, 9.091, 10.539], [5.187, 10.418, 9.68], [8.444, 2.309, 6.197], [2.558, 6.557, 24.642], [2.551, 10.494, 21.036], [2.554, 1.308, 24.644], [1.252, 10.465, 18.722], [6.055, 8.997, 24.7], [6.786, 8.885, 17.599], [4.302, 1.347, 22.69], [1.427, 5.097, 14.23], [9.556, 5.186, 23.17], [4.306, 2.601, 24.274], [0.807, 7.849, 24.272], [2.46, 3.97, 19.245], [7.804, 7.85, 24.272], [9.369, 9.449, 16.71], [0.789, 6.556, 20.493], [6.694, 3.337, 17.924], [7.805, 1.35, 22.689], [0.806, 2.599, 24.273], [0.934, 1.15, 20.444], [2.556, 8.998, 24.704], [4.44, 5.197, 14.338], [0.807, 4.071, 22.884], [0.802, 1.349, 22.688], [2.556, 3.749, 24.702], [9.554, 6.554, 24.642], [7.803, 6.6, 22.687], [7.499, 8.212, 20.356], [2.798, 9.284, 19.342], [6.054, 6.556, 24.642], [9.556, 3.745, 24.695], [4.744, 7.949, 19.457], [2.558, 10.436, 23.175], [9.999, 6.481, 17.519], [6.055, 1.308, 24.644], [6.055, 5.186, 23.171], [2.451, 7.751, 20.592], [2.858, 4.259, 17.148], [7.838, 6.332, 20.422], [6.146, 9.362, 19.56], [7.805, 9.323, 22.884], [6.056, 10.436, 23.174], [9.556, 8.994, 24.695], [6.056, 3.748, 24.699], [9.668, 3.099, 18.039], [4.303, 6.598, 22.685], [9.562, 0.573, 20.952], [6.069, 5.634, 21.024], [7.297, 0.526, 18.841], [2.614, 2.529, 20.703], [4.305, 4.071, 22.885], [4.305, 7.848, 24.272], [9.574, 5.564, 21.074], [8.031, 6.14, 18.369], [7.806, 2.601, 24.273], [0.407, 0.3, 16.312], [7.699, 1.675, 20.605], [4.306, 9.321, 22.885], [8.665, 3.124, 19.716], [4.389, 1.561, 20.512], [4.216, 6.383, 20.545], [9.557, 10.436, 23.172], [0.809, 9.322, 22.886], [2.556, 5.186, 23.172], [7.805, 4.072, 22.883], [2.592, 7.942, 17.785], [0.748, 2.684, 19.12], [9.109, 1.364, 17.219], [10.101, 4.559, 16.765], [4.116, 2.599, 18.602], [9.556, 1.304, 24.645], [0.805, 6.597, 22.688], [2.483, 5.239, 20.98], [2.488, 7.504, 14.04], [5.098, 3.823, 17.53], [2.907, 2.944, 14.554], [8.259, 8.828, 12.494], [6.787, 7.002, 16.784], [10.262, 8.158, 14.156], [0.807, 2.182, 16.549], [4.292, 7.79, 15.715], [4.389, 10.499, 19.124], [10.25, 7.599, 19.171], [0.699, 6.67, 13.709], [6.48, 7.431, 14.786], [7.035, 0.37, 15.711], [8.286, 7.395, 13.867], [5.481, 5.56, 16.987], [4.277, 4.995, 19.119], [4.76, 6.929, 13.623], [7.881, 10.421, 17.113], [1.586, 3.829, 15.765], [0.074, 0.406, 14.393], [6.069, 0.128, 21.107], [1.014, 6.917, 16.067], [8.629, 6.98, 16.027], [9.544, 5.812, 13.8], [5.986, 2.658, 20.704], [2.55, 8.043, 15.993], [2.133, 9.779, 15.889], [0.926, 5.356, 18.861]]}, "structure_after_r2SCAN": {"cell_angstrom": [10.5, 10.5, 30.0], "elements": "O O O O Si O O Si O O O Si O O Si O O Si O O O O O O O O O O Si O Si O Si O O Si O Si O O O O Si O Si O O Si O O Si Si Si O O Si O O O O O Si Si O Si Si O Si Si Si O O O O O O O O O O Hf Hf Hf Hf Hf O Hf O O Hf Hf O O O O O O O O Hf O O O Hf Hf O Hf O O Hf Hf O Hf O O Hf O O O O O O Hf O O Hf Hf Hf O O Hf Hf Hf O Hf O O O O O O O O O O W O O Zr O O O O O W O O Zr O O Zr W Zr O O O O O O W O O", "tags": "0100001010110000100011001011011001110111011010101010100011111110001101102121212122212111221212222211221212211112222121111221121121112222111112211111111111111111111111111111", "positions_angstrom": [[1.927, 1.31, 7.692], [6.768, 6.6, 12.408], [3.949, 4.829, 5.921], [0.362, 1.265, 5.572], [1.901, 1.433, 6.06], [4.692, 8.739, 5.437], [5.207, 3.193, 15.713], [2.369, 4.428, 6.051], [1.242, 1.57, 12.322], [0.579, 6.617, 7.495], [0.728, 6.528, 11.825], [4.429, 3.607, 14.318], [9.398, 4.539, 7.272], [5.057, 4.369, 8.122], [8.849, 8.543, 6.117], [2.846, 0.21, 5.545], [0.76, 9.536, 12.065], [0.757, 1.27, 8.809], [10.086, 7.746, 5.396], [2.122, 8.178, 5.916], [9.261, 0.729, 12.016], [8.806, 5.452, 11.367], [7.41, 8.107, 5.484], [7.438, 3.297, 8.498], [5.361, 2.813, 10.25], [5.612, 6.641, 6.731], [4.789, 7.869, 9.516], [2.413, 8.325, 10.452], [5.364, 5.053, 6.691], [0.415, 3.965, 11.859], [4.396, 2.653, 11.544], [6.166, 9.104, 7.555], [8.04, 3.655, 7.02], [2.936, 3.298, 11.275], [0.168, 5.19, 9.58], [8.815, 8.377, 9.306], [9.86, 1.13, 8.004], [0.195, 0.413, 12.734], [4.168, 1.067, 11.785], [0.846, 2.493, 9.828], [2.357, 2.89, 5.498], [8.305, 9.795, 9.948], [7.396, 6.148, 10.973], [6.804, 4.389, 6.21], [1.393, 2.808, 11.326], [1.598, 4.3, 7.507], [4.636, 8.994, 11.874], [5.981, 8.136, 6.248], [6.672, 0.277, 11.795], [1.528, 5.65, 5.296], [5.187, 10.437, 11.302], [9.491, 1.085, 6.417], [6.098, 3.866, 9.27], [8.904, 10.156, 5.965], [3.611, 9.394, 7.743], [0.962, 7.053, 5.978], [5.105, 3.203, 12.9], [10.311, 8.165, 9.914], [7.775, 7.282, 9.884], [1.043, 10.427, 9.64], [6.458, 5.102, 10.224], [8.144, 10.148, 11.546], [3.892, 7.859, 10.868], [8.875, 8.168, 7.691], [4.966, 9.235, 8.634], [0.256, 5.11, 8.01], [3.996, 6.565, 11.779], [10.374, 5.286, 11.138], [3.306, 9.262, 6.144], [1.0, 9.091, 10.521], [5.167, 10.426, 9.677], [8.444, 2.309, 6.197], [2.63, 6.564, 24.562], [2.613, 10.489, 20.955], [2.626, 1.315, 24.565], [1.316, 10.472, 18.635], [6.127, 9.004, 24.621], [6.84, 8.922, 17.494], [4.375, 1.354, 22.611], [1.545, 5.137, 14.174], [9.628, 5.193, 23.091], [4.378, 2.608, 24.195], [0.879, 7.856, 24.192], [2.517, 3.962, 19.184], [7.876, 7.857, 24.192], [9.37, 9.492, 16.584], [0.86, 6.56, 20.404], [6.76, 3.382, 17.856], [7.877, 1.357, 22.61], [0.878, 2.606, 24.193], [1.001, 1.149, 20.358], [2.628, 9.005, 24.624], [4.473, 5.239, 14.31], [0.879, 4.078, 22.804], [0.874, 1.356, 22.609], [2.628, 3.756, 24.622], [9.626, 6.561, 24.563], [7.875, 6.607, 22.608], [7.582, 8.221, 20.239], [2.863, 9.29, 19.261], [6.126, 6.564, 24.562], [9.628, 3.752, 24.616], [4.828, 7.951, 19.384], [2.63, 10.443, 23.096], [10.074, 6.499, 17.435], [6.127, 1.315, 24.565], [6.128, 5.193, 23.092], [2.531, 7.746, 20.498], [2.911, 4.253, 17.083], [7.895, 6.339, 20.358], [6.221, 9.369, 19.462], [7.877, 9.33, 22.805], [6.128, 10.444, 23.095], [9.628, 9.001, 24.616], [6.128, 3.755, 24.619], [9.754, 3.122, 17.946], [4.376, 6.605, 22.606], [9.635, 0.567, 20.875], [6.132, 5.64, 20.943], [7.348, 0.56, 18.748], [2.686, 2.523, 20.633], [4.377, 4.078, 22.805], [4.377, 7.855, 24.193], [9.638, 5.591, 20.995], [8.12, 6.156, 18.305], [7.878, 2.608, 24.193], [0.438, 0.324, 16.259], [7.78, 1.679, 20.521], [4.378, 9.328, 22.806], [8.759, 3.113, 19.633], [4.468, 1.561, 20.436], [4.279, 6.393, 20.468], [9.629, 10.443, 23.093], [0.882, 9.329, 22.806], [2.628, 5.193, 23.092], [7.877, 4.08, 22.804], [2.682, 7.966, 17.689], [0.822, 2.673, 19.038], [9.126, 1.422, 17.097], [10.178, 4.583, 16.674], [4.196, 2.615, 18.54], [9.628, 1.311, 24.565], [0.877, 6.604, 22.608], [2.548, 5.241, 20.901], [2.528, 7.57, 13.97], [5.158, 3.854, 17.471], [2.975, 2.956, 14.486], [8.286, 8.839, 12.459], [6.854, 7.019, 16.743], [10.287, 8.172, 14.088], [0.852, 2.203, 16.488], [4.354, 7.884, 15.61], [4.455, 10.501, 19.045], [10.397, 7.637, 19.058], [0.747, 6.684, 13.674], [6.546, 7.456, 14.757], [7.016, 0.429, 15.615], [8.338, 7.397, 13.826], [5.523, 5.598, 16.939], [4.328, 5.011, 19.043], [4.81, 6.968, 13.587], [7.896, 10.483, 16.999], [1.654, 3.838, 15.692], [0.075, 0.428, 14.347], [6.15, 0.121, 21.02], [1.069, 6.964, 15.982], [8.689, 6.994, 15.966], [9.621, 5.806, 13.782], [6.066, 2.651, 20.642], [2.608, 8.102, 15.901], [2.169, 9.831, 15.804], [0.959, 5.328, 18.796]]}, "run_times": ["melt and quench of 2 cells with the learned potential PET-MAD, 64 runs (172 atoms): 2,809 to 6,011 s each on 4 vCPUs (AMD EPYC, Intel Xeon).", "r²SCAN relaxation, 128 runs (172 atoms): 131 to 934 s each on 16 vCPUs (AMD EPYC, Intel Xeon).", "HSE06 single point, 4 runs (172 atoms): 763 to 1,164 s each on 16 vCPUs (Intel Xeon)."]}